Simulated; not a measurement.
{"formula": "Zr3PtC", "space_group": "Cmcm", "property": "relaxed structure and formation energy", "method": {"name": "r²SCAN", "program": "dft", "known_error": "On alloys and other crystals with few anions or none in our tests, it missed measured formation enthalpies by 0.05 eV per atom and volumes by 1.5% on average. Its competing phases and elements may have used one too. Put on one zero, their energies agreed within 0.13 meV per atom in nine of ten, but about one magnetic run in fifty ended in another state."}, "notes": ["A learned potential took the relaxation's first steps, and DFT finished it. No distortion of lower symmetry was looked for, except any that an order of spins or orbitals brings, so the crystal may be unstable against one.", "The values with spin–orbit coupling rest on a further run, with no atom moved. All the others leave it out.", "The hull is built from a list of measured and predicted phases of these elements, in the same method. Most of those were relaxed by a learned potential and then loosely by DFT, which in a few left the potential's cell as it was.", "In our tests the cohesive energies of 22 transition metals missed by 0.4 eV per atom on average, and a compound carries its elements' errors in proportion.", "The states at the Fermi level are averaged over about 0.1 eV.", "A label such as Zr1 counts that element's sites, in the structure's order.", "The formation energy is relative to ω-Zr (lower in r²SCAN than its usual form), fcc Pt and graphite.", "Our list of phases has no other structure of this formula, so none was compared."], "values": {"formation_energy_eV_per_atom": -0.947, "energy_above_hull_meV_per_atom": 0, "cohesive_energy_eV_per_atom": 7.02, "band_gap_eV": 0.0, "states_at_fermi_level_per_eV_per_atom": 0.52, "unenhanced_sommerfeld_coefficient_mJ_per_K2_per_mol_of_atoms": 1.22, "density_g_per_cm3": 9.02, "volume_Å3_per_atom": 17.7, "magnetic_order": "none", "formation_energy_with_spin_orbit_eV_per_atom": -0.947, "band_gap_with_spin_orbit_eV": 0.0, "states_at_fermi_level_with_spin_orbit_per_eV_per_atom": 0.52, "dimensions_of_bonding": 3, "is_polar": false, "nearest_neighbours_Å": {"Zr–C": 2.32, "Zr–Pt": 2.78}, "neighbours": {"Zr1": "2 C at 2.35 Å (146° apart), 2 Pt at 2.78 Å and 10 Zr (4 at 3.25, 4 at 3.35 and 2 at 3.37 Å)", "Zr2": "2 C at 2.32 Å (93° apart), 3 Pt (2 at 2.81 and 1 at 3.12 Å) and 10 Zr at 3.18 to 3.48 Å", "Pt": "8 Zr (2 at 2.78, 4 at 2.81 and 2 at 3.12 Å)", "C": "6 Zr (4 at 2.32 and 2 at 2.35 Å) [CZr₆ octahedron, angles 87 to 93°]"}, "shortest_distances_of_other_pairs_Å": {"Pt–Pt": 3.37}, "lowest_mixture_of_other_formulas": [{"formula": "Zr3C2", "space_group": "Fddd", "share_of_atoms": 0.5, "formation_energy_eV_per_atom": -0.885, "structure_is_from": "OQMD"}, {"formula": "Zr2Pt", "space_group": "I4/mcm", "share_of_atoms": 0.3, "formation_energy_eV_per_atom": -0.825, "structure_is_by_analogy": true}, {"formula": "ZrPt", "space_group": "Cmcm", "share_of_atoms": 0.2, "formation_energy_eV_per_atom": -1.207, "structure_is_from": "the Materials Project"}], "energy_above_that_mixture_meV_per_atom": -16}, "structure": {"cell": {"a": 3.37, "b": 11.694, "c": 8.983}, "sites": [["Zr", "4c", 0, 0.0588, 0.25], ["Zr", "8f", 0, 0.3721, 0.0594], ["Pt", "4c", 0, 0.7481, 0.25], ["C", "4a", 0, 0, 0]], "relaxed_in": "r²SCAN", "before_relaxation": {"source": "a calculated one from the Alexandria database", "space_group": "Cmcm", "cell": {"a": 3.37, "b": 11.755, "c": 9.036}, "sites": [["Zr", "4c", 0, 0.0574, 0.25], ["Zr", "8f", 0, 0.3721, 0.0582], ["Pt", "4c", 0, 0.7478, 0.25], ["C", "4a", 0, 0, 0]]}}, "notes_on_the_results": {"notes": ["The relaxed crystal is itself among the listed phases, one from Alexandria.", "No lower state came from starting with parallel spins."]}, "run_times": {"relaxation_and_ground_state": ["The learned potential PET-MAD, first guess at the structure, which DFT may not use (10 atoms): 10 s on 4 vCPUs (Intel Xeon).", "r²SCAN single point, 5 runs (10 atoms): from 6 s (180 k-points, light settings) to 21 s (576 k-points) on 4 vCPUs, summing to 65 s.", "r²SCAN relaxation (10 atoms, 288 k-points, 6 steps): 45 s on 4 vCPUs (Intel Xeon Platinum 8488C).", "r²SCAN single point with band energies (10 atoms, 288 k-points, bands at 242 k-points): 12 s on 16 vCPUs (AMD EPYC).", "r²SCAN single point with density of states (10 atoms, 108 k-points, 864-point k-mesh for the density of states): 9 s on 16 vCPUs (AMD EPYC).", "r²SCAN+SOC single point with density of states (10 atoms, 108 k-points, 864-point k-mesh for the density of states): 31 s on 16 vCPUs (AMD EPYC).", "Together these used 22 vCPU-minutes."]}}